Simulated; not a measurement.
{"formula": "Zr10Zn3Bi3", "space_group": "P-62m", "property": "orbital make-up of the electronic states", "method": {"name": "r²SCAN, with Löwdin's projections of the states", "program": "our DFT code", "known_error": "In our tests on 61 crystals, our DFT code and VASP agreed within 0.05 eV on a centre and 1 point on a share nine times in ten, but another choice of orbitals often changes a share by 10 to 60% of itself, and typically moves a centre by 0.1 eV, or by 0.3 for an early metal's d and 0.7 for a metal's p."}, "notes": ["Our DFT code projects the states on free atoms' orbitals, made orthogonal by Löwdin's method, and our own script averages over energy, so counts and shares are approximate.", "A shell's centre is the mean energy of the middle 80% of its filled states, over all its element's atoms, and its marks are the means around their 10% and 90% points. Its count includes its share of the bonds, so a formally empty shell has one too.", "In our tests against measurement (in arXiv:1505.05245 and arXiv:2007.11150), r²SCAN put the d states of Zn and Cd 1.6 to 3.2 eV too high.", "Energies are from the Fermi level, and states are counted down to −17 eV. A shell may have gaps between its marks, so its centre is a mean and needn't be a level. Weight in a distant band can pull a mark far out, and the centre too.", "Densities of states are of both spins, and are converged to about 5%, except beside narrow peaks and in dips. Those at the Fermi level are averaged over about 0.1 eV, so beside a steep edge they take in its tail.", "The rest of the states lies in shells that aren't named, such as most elements' outer s, or in no orbital, as between the atoms. Most metals' empty p shells aren't projected on, so their neighbours' counts and shares take in part of that weight.", "These states are calculated without spin–orbit coupling, which would split Bi 6p."], "structure": {"cell": {"a": 8.391, "c": 5.766}, "sites": [["Zr", "3f", 0.2417, 0, 0], ["Zr", "3g", 0.7641, 0, 0.5], ["Zr", "4h", "1/3", "2/3", 0.2368], ["Zn", "3f", 0.6129, 0, 0], ["Bi", "3g", 0.3982, 0, 0.5]], "relaxed_in": "r²SCAN", "starting_structure": "a calculated one from the Alexandria database"}, "values": {"filled_shells": {"Zr 4d": {"electrons_per_atom": 3.2, "centre_eV": -1.46, "lower_mark_eV": -4.4, "upper_mark_eV": -0.3}, "Zn 3d": {"electrons_per_atom": 9.9, "centre_eV": -6.8, "lower_mark_eV": -6.8, "upper_mark_eV": -6.7}, "Bi 6s": {"electrons_per_atom": 1.5, "centre_eV": -11.89, "lower_mark_eV": -12.2, "upper_mark_eV": -9.9}, "Bi 6p": {"electrons_per_atom": 3.6, "centre_eV": -3.59, "lower_mark_eV": -5.2, "upper_mark_eV": -1.7}}, "states_at_the_fermi_level_per_eV_per_atom": 0.34, "mean_states_per_eV_per_atom_in_ranges_from_the_fermi_level": {"−1.5 to 0 eV": 1.09, "−0.3 to 0 eV": 0.76, "0 to 0.3 eV": 0.51, "0 to 1.5 eV": 0.68}, "shares_at_the_fermi_level_percent": {"Zr 4d": 86, "Bi 6p": 3, "Zn 3d": 1, "the rest": 10}, "states_at_the_fermi_level_per_eV_per_atom_of_its_element": {"Zr 4d": 0.47, "Zn 3d": 0.014, "Bi 6s": 0.003, "Bi 6p": 0.05}}, "ground_state": {"method": "r²SCAN", "program": "our DFT code", "energy_above_hull_meV_per_atom": 67, "magnetic_order": "none"}, "notes_on_the_results": {"notes": ["Within 1.5 eV of the Fermi level the density of states, per eV and atom and averaged over about 0.1 eV, is highest (1.50) at −1.10 eV. It stays above half of that from −1.63 to −0.18 eV, which reaches beyond those 1.5 eV. Within 1.5 eV of the Fermi level it is lowest (0.32) at +1.30 eV."]}, "run_times": {"this_property": ["Our DFT code, r²SCAN single point with density of states (16 atoms, 150 k-points, 972-point k-mesh for the density of states): 61 s on 16 vCPUs (Intel Xeon)."]}}